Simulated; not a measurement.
{"formula": "Ba2AcRhO6", "space_group": "C2/m", "property": "magnetic ground state among collinear orders", "method": {"name": "r²SCAN", "program": "dft", "known_error": "On oxides and halides that come out as metals without a U in our tests, it told rightly whether a magnet has a net moment or is an antiferromagnet in 25 of 44, and gave moments to 32 of 38 that have no magnetic order."}, "notes": ["The moments are spins alone, and a site's is that within a sphere whose radius is about 0.4 of its atom's shortest bond. That holds only a third to three quarters of a 4d or 5d ion's spin.", "A label such as O1 counts that element's sites, in the structure's order.", "The values with spin–orbit coupling rest on a further run, with no atom moved and the spins started along c. All the others leave it out.", "Without a U, r²SCAN can turn an insulating oxide or halide with moments into a metal.", "The magnetic orders were compared without spin–orbit coupling, which is strong on Rh, and can change which is lowest.", "r²SCAN can give a metal moments that are too large, or that the real one lacks, and can choose the wrong order."], "caution": "Some of these results are doubtful; see the notes after them.", "values": {"magnetic_order": "ferromagnetic", "kind_of_order_is_decided_in_this_method": true, "net_moment_μB_per_formula_unit": 2.0, "magnetisation_T": 0.14, "site_moments_μB": {"Rh": 0.97, "O1": 0.16, "O2": 0.09}, "spin_polarisation_at_fermi_level_percent": -100, "whole_band_gap_of_the_insulating_spin_eV": 2.88, "with_spin_orbit": {"sizes_of_spin_moments_μB": {"Rh": 0.96, "O": 0.11}, "net_spin_moment_μB_per_formula_unit": 1.98}, "without_it_on_the_same_k_points": {"sizes_of_spin_moments_μB": {"Rh": 0.97, "O": 0.11}, "net_spin_moment_μB_per_formula_unit": 2.0}, "list_of_orders": [{"order": "parallel spins", "energy_meV_per_magnetic_atom": 0}, {"order": "spins opposed in 1/4 of the Rh–Rh pairs at 6.05 Å, 1/4 at 6.16 Å and none at 6.21 Å", "energy_meV_per_magnetic_atom": 11.6}, {"order": "spins opposed in all of the Rh–Rh pairs at 6.05 Å, all at 6.16 Å and none at 6.21 Å", "energy_meV_per_magnetic_atom": 17.7}, {"order": "spins opposed in half of the Rh–Rh pairs at 6.05 Å, half at 6.16 Å and all at 6.21 Å", "energy_meV_per_magnetic_atom": 18.0}]}, "structure": {"cell": {"a": 10.472, "b": 6.072, "c": 6.213, "beta": 124.91}, "sites": [["Ba", "4i", 0.2564, 0, 0.7654], ["Rh", "2a", 0, 0, 0], ["Ac", "2d", 0, 0.5, 0.5], ["O", "4i", 0.2191, 0, 0.2861], ["O", "8j", 0.0378, 0.2301, 0.8167]], "relaxed_in": "r²SCAN", "starting_structure": "a calculated one from the Alexandria database"}, "ground_state": {"method": "r²SCAN", "program": "dft", "energy_above_hull_meV_per_atom": 31}, "notes_on_the_results": {"notes": ["By their coarse meshes of k-points, the list's energies can be several meV off.", "The polarisation is averaged over about 0.1 eV, and is negative since it favours the minority spin.", "This is the lowest state found from eight collinear starts. The list's distances and energies, per Rh, are from rougher runs with fewer k-points, on the structure relaxed from parallel spins. With the two compared states relaxed and with the full k-points, the best other state (spins opposed in all of the pairs at 6.05 Å, all at 6.16 Å and none at 6.21 Å) lies 5.8 meV per Rh higher. The list leaves out further states, from +18.5 up.", "It is a half-metal, with its gap in the majority spin."]}}